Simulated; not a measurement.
{"formula": "Co2PdNb4Se12", "space_group": "C2/m", "property": "one free layer's structure and bands, and the energy to peel it off the crystal", "method": {"name": "r²SCAN+rVV10", "program": "dft", "known_error": "In our tests its exfoliation energies lay within the wide scatter of measurements for three crystals and 35% under the one measurement for a fourth, and of gapless layers only graphene has been compared, whose work function it put 0.3 eV too low."}, "notes": ["The layer's values leave out spin–orbit coupling.", "The shortest contact between the crystal's layers is Se–Se.", "The layer was relaxed with about 14 Å of vacuum between its images, keeping its symmetry, and wasn't tested for distortions or unstable vibrations. Its cell is converged to about 0.3% by its stress, with any steps made between relaxations in fixed cells.", "The space group and the ground state are the bulk crystal's, as are the sizes of the errors in the later notes, though their warnings about the method hold for the layer too."], "caution": "The crystal's structure or ground state is in some doubt; see the notes after the results.", "structure": {"free_layer": {"layer_group_in_its_standard_setting": "c2/m11", "cell": {"a": 3.4, "b": 18.244, "gamma": 95.35}, "columns": ["element", "x", "y", "height_Å"], "atoms": [["Co", 0.8579, 0.7157, -1.192], ["Co", 0.1421, 0.2843, 1.192], ["Pd", 0.0, 0.0, 0.0], ["Nb", 0.4249, 0.8498, -0.644], ["Nb", 0.2961, 0.5923, -0.539], ["Nb", 0.7039, 0.4077, 0.539], ["Nb", 0.5751, 0.1502, 0.644], ["Se", 0.3812, 0.7624, -2.598], ["Se", 0.803, 0.606, -2.423], ["Se", 0.9628, 0.9256, -2.049], ["Se", 0.2248, 0.4495, -1.288], ["Se", 0.0583, 0.1165, -1.223], ["Se", 0.6402, 0.2804, -0.493], ["Se", 0.3598, 0.7196, 0.493], ["Se", 0.9417, 0.8834, 1.223], ["Se", 0.7752, 0.5505, 1.288], ["Se", 0.0372, 0.0744, 2.049], ["Se", 0.197, 0.394, 2.423], ["Se", 0.6188, 0.2376, 2.598]], "relaxed_in": "r²SCAN+rVV10"}, "bulk_crystal": {"cell": {"a": 13.027, "b": 3.409, "c": 19.236, "beta": 108.44}, "sites": [["Co", "4i", 0.2287, 0, 0.2828], ["Pd", "2a", 0, 0, 0], ["Nb", "4i", 0.2579, 0, 0.5947], ["Nb", "4i", 0.3784, 0, 0.8503], ["Se", "4i", 0.0369, 0, 0.8831], ["Se", "4i", 0.1284, 0, 0.453], ["Se", "4i", 0.1926, 0, 0.0733], ["Se", "4i", 0.1868, 0, 0.7648], ["Se", "4i", 0.378, 0, 0.3902], ["Se", "4i", 0.4019, 0, 0.7193]], "relaxed_in": "r²SCAN+rVV10", "starting_structure": "a calculated one from the Materials Project"}}, "values": {"exfoliation_energy_meV_per_Å2": 22.6, "exfoliation_energy_meV_per_atom": 74, "layer_band_gap_eV": 0.0, "layer_work_function_eV": 5.48, "layer_magnetic_order": "none", "layer_thickness_between_outermost_nuclei_Å": 5.2, "layer_strain_when_freed_percent": {"least": -0.5, "greatest": -0.3}, "layer_spacing_in_the_crystal_Å": 6.51, "shortest_contact_between_layers_Å": 3.44}, "ground_state": {"method": "r²SCAN+rVV10", "program": "dft", "energy_above_hull_meV_per_atom": 0, "magnetic_order": "none"}, "notes_on_the_results": {"notes": ["The layer's bands touch or nearly do, so in this method any gap is under 0.05 eV.", "The remaining notes are on the crystal's structure and ground state.", "The ground state's bands, in r²SCAN+rVV10, touch or overlap only slightly, and that functional can close a real gap."]}, "run_times": {"this_property": ["r²SCAN+rVV10 single point, 14 runs (19 atoms): from 31 s (48 k-points, cell with vacuum) to 1.8 min (480 k-points) on 16 vCPUs (AMD EPYC), summing to 17 min.", "r²SCAN+rVV10 relaxation in a fixed cell, 4 runs (19 atoms, 48 k-points, cell with vacuum): from 52 s (6 steps) to 1.8 min (5 steps) on 16 vCPUs, summing to 4.7 min.", "r²SCAN+rVV10 single point with band energies, 3 runs (19 atoms, 48 k-points, cell with vacuum): from 58 s (bands at 58 k-points) to 84 s (bands at 88 k-points) on 16 vCPUs (AMD EPYC), summing to 3.4 min.", "Together these used 6.8 vCPU-hours."]}}